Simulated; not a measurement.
{"formula": "Ge4Te3Se", "space_group": "P2/c", "property": "relaxed structure and formation energy", "method": {"name": "r²SCAN+rVV10", "program": "dft", "known_error": "On compounds with a large volume per atom in our tests, it missed measured formation enthalpies by 0.06 eV per atom and volumes by 1.7% on average. Its competing phases and elements may have used one too. Put on one zero, their energies agreed within 0.13 meV per atom in nine of ten, but about one magnetic run in fifty ended in another state."}, "notes": ["A learned potential took the relaxation's first steps, and DFT finished it. No distortion of lower symmetry was looked for, except any that an order of spins or orbitals brings, so the crystal may be unstable against one.", "The values with spin–orbit coupling rest on a further run, with no atom moved. All the others leave it out.", "The hull is built from a list of measured and predicted phases of these elements, in the same method. Most of those were relaxed by a learned potential and then loosely by DFT, which in a few left the potential's cell as it was.", "A label such as Ge1 counts that element's sites, in the structure's order.", "The formation energy is relative to diamond Ge, trigonal Te and trigonal Se.", "Our list of phases has no other structure of this formula, so none was compared."], "caution": "Some of these results are doubtful; see the notes after them.", "structure": {"cell": {"a": 7.178, "b": 8.523, "c": 7.197, "beta": 109.95}, "sites": [["Ge", "4g", 0.2473, 0.1483, 0.4917], ["Ge", "4g", 0.2679, 0.3413, 0.0157], ["Te", "2e", 0, 0.3722, 0.25], ["Te", "2e", 0, 0.8774, 0.25], ["Te", "2f", 0.5, 0.6231, 0.25], ["Se", "2f", 0.5, 0.1377, 0.25]], "relaxed_in": "r²SCAN+rVV10", "before_relaxation": {"source": "a calculated one from the Alexandria database", "space_group": "P2/c", "cell": {"a": 7.259, "b": 8.571, "c": 7.277, "beta": 109.73}, "sites": [["Ge", "4g", 0.2483, 0.1459, 0.4906], ["Ge", "4g", 0.2671, 0.343, 0.0157], ["Te", "2e", 0, 0.3737, 0.25], ["Te", "2e", 0, 0.8778, 0.25], ["Te", "2f", 0.5, 0.6225, 0.25], ["Se", "2f", 0.5, 0.1351, 0.25]]}}, "values": {"formation_energy_eV_per_atom": -0.052, "energy_above_hull_meV_per_atom": 60, "cohesive_energy_eV_per_atom": 3.36, "band_gap_eV": 0.32, "gap_is_direct": false, "least_direct_gap_eV": 0.39, "density_g_per_cm3": 6.04, "volume_Å3_per_atom": 25.87, "magnetic_order": "none", "formation_energy_with_spin_orbit_eV_per_atom": -0.046, "band_gap_with_spin_orbit_eV": 0.29, "least_direct_gap_with_spin_orbit_eV": 0.35, "dimensions_of_bonding": 3, "is_polar": false, "nearest_neighbours_Å": {"Ge–Se": 2.59, "Ge–Te": 2.78}, "neighbours": {"Ge1": "4 Te at 2.78 to 3.07 Å and 2 Se at 2.91 and 3.22 Å", "Ge2": "1 Se at 2.59 Å and 5 Te at 2.88 to 3.29 Å [GeSeTe₅ octahedron, uneven bonds, angles 81 to 98°]", "Te1": "6 Ge (2 at 2.78, 2 at 2.97 and 2 at 3.29 Å)", "Te2": "6 Ge (2 at 2.88, 2 at 2.98 and 2 at 3.07 Å)", "Te3": "6 Ge (2 at 2.87, 2 at 2.95 and 2 at 3.08 Å)", "Se": "6 Ge (2 at 2.59, 2 at 2.91 and 2 at 3.22 Å, the nearest two 96° apart)"}, "shortest_distances_of_other_pairs_Å": {"Ge–Ge": 3.85}, "lowest_mixture_of_other_formulas": [{"formula": "GeTe", "space_group": "R-3m", "share_of_atoms": 0.75, "formation_energy_eV_per_atom": -0.069, "structure_is_from": "Alexandria"}, {"formula": "GeSe", "space_group": "R-3m", "share_of_atoms": 0.25, "formation_energy_eV_per_atom": -0.242, "structure_is_from": "Alexandria"}], "energy_above_that_mixture_meV_per_atom": 60}, "notes_on_the_results": {"notes": ["With a gap as narrow as this crystal's, r²SCAN+rVV10 can put the wrong valley lowest, as it does in Ge.", "Through its 4 Te and 2 Se, Ge1 shares edges with 12 Ge, and corners with 6 Ge (Ge–Se/Te–Ge 171 to 176°). Through its 5 Te and 1 Se, Ge2 shares edges with 12 Ge, and corners with 6 Ge (Ge–Se/Te–Ge 168 to 175°).", "The GeSe in the mixture lies 29 meV per atom below a measured form, which is in space group Pnma (COD 1528768).", "The relaxed crystal is itself among the listed phases, one from Alexandria.", "No moments survive from a start with parallel spins.", "The band gap is indirect, from a point near k = (0.42, 0, −0.41) to Γ. The least direct gap lies at a point near k = (0.42, 0, −0.41). Here k is in the reciprocal axes of the conventional cell.", "Spin–orbit coupling changes the gap by at most a third, and on average narrows the direct gaps by under a third of the least one, so the bands are taken not to be inverted by it.", "In r²SCAN+rVV10, a gap as narrow as this crystal's is often half the real one, or less."]}, "run_times": {"relaxation_and_ground_state": ["The learned potential PET-MAD, first guess at the structure, which DFT may not use (16 atoms): 18 s on 4 vCPUs (AMD EPYC).", "r²SCAN+rVV10 single point, 2 runs (16 atoms): 10 s (36 k-points) and 89 s (24 k-points, spin-polarised) on 4 vCPUs (AMD EPYC).", "r²SCAN+rVV10 relaxation (16 atoms, 48 k-points, 8 steps): 23 s on 16 vCPUs (AMD EPYC).", "r²SCAN+rVV10 relaxation (16 atoms, 120 k-points, 2 steps): 79 s on 4 vCPUs (AMD EPYC 7R43).", "r²SCAN+rVV10 single point with band energies, 4 runs (16 atoms, 60 k-points): from 22 s (bands at 55 k-points) to 52 s (bands at 101 k-points) on 4 vCPUs, summing to 2.7 min.", "r²SCAN+rVV10 single point with band energies (16 atoms, 60 k-points, bands at 100 k-points): 14 s on 16 vCPUs (AMD EPYC).", "r²SCAN+rVV10+SOC single point with band energies, 2 runs (16 atoms, 36 k-points): 21 s (bands at 14 k-points) and 37 s (with a search for the band edges over many further k-points) on 16 vCPUs (AMD EPYC).", "Together these used 49 vCPU-minutes."]}}